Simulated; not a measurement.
{"fragment": "SiHN(C(CH3)(NCH(CH3)2))(CH(CH3)2)", "formula": "SiC8H18N2", "face": "Cu(111)", "about": "Part of a network of reactions for the thermal atomic layer deposition of Cu on itself. The slab was cut from the crystal at rev-vdW-DF2's lattice (a = 3.608 Å), and is 6.2 Å thick, with its lowest 50% of atoms held. In rev-vdW-DF2's tests of this slab with Cl, CO and an adatom, a finer k-mesh than the energies' moved an energy of adsorption by up to 0.02 eV (1.4%), a wider cell (where the site was the same) by 0.03 eV (2.2%), and more held layers by 0.04 eV (3.0%), where the percentages are of those energies' mean size.", "method": "Plane-wave PAW DFT. rev-vdW-DF2 made the structures and vibrations, from starts that learned potentials proposed, and r²SCAN+rVV10, optB88-vdW and RPBE are single points on those structures. optB88-vdW is close kin to rev-vdW-DF2, so their agreement shows little, and RPBE has no dispersion, so it binds large fragments too weakly. A star marks what is adsorbed. Each fragment is alone in its cell on a clean face, where a film that grows is crowded and rough. Energies are electronic, with no zero-point energy unless they say so. The slab is Cu100, with its lowest 50 atoms held, in a cell of 1.41 nm² by 25 Å, with a dipole correction. Its k-mesh is 2×2 shifted for structures and 3×3 shifted for energies, which are extrapolated from a Gaussian smearing of 0.2 eV. Each energy had a search for lower electronic states. rev-vdW-DF2's also tested for a magnet, and the other methods have spin only where it found one. Free molecules and solids were relaxed in rev-vdW-DF2 too, in cells and meshes of their own, and each method has one cutoff for them and the slab. Atoms count as bonded within 1.22 times the sum of their covalent radii plus 0.1 Å, and hollows of different stacking aren't told apart. Wavenumbers are with the slab held still, so by the reduced mass the stretch of a bond to one of its atoms is too low, by up to about half where that atom is much the lighter.", "search": "The learned potential PET-MAD relaxed 112 starts, which were made by docking it at random sites. It then tried 96 changes to the lowest. Another learned potential relaxed 144 more starts. DFT relaxed 4 of the proposed structures.", "known_errors": ["Against 9 binding energies of H, O and small molecules on Ru, Rh and Ir, derived from measurements, the mean absolute error was 0.33 eV (29% of the mean size) in rev-vdW-DF2, 0.49 (43%) in r²SCAN+rVV10, 0.33 (29%) in optB88-vdW and 0.29 (25%) in RPBE. In rev-vdW-DF2, all of them were too strong. RPBE's error is mostly that of NH₃ and two alkanes, which it binds too weakly or not at all. In rev-vdW-DF2, 7 differences between them of over 0.2 eV (0.61 on average) were 25% off, and 100% had the right sign. So rev-vdW-DF2 missed our pass mark (0.2 eV and 25%, with differences under 50% off and 85% right in sign). Trends between faces are barely tested. No measured case had a halogen, a precursor or a large ligand, or was on Mo or a compound.", "A random 75 early fragments were searched again, about three times as hard and from another seed. In rev-vdW-DF2 that found a state over 0.1 eV lower (3% of a mean formation energy) in 6 of them, by at most 0.8 eV. The larger ones among them had had about 50 to 65 starts on PET-MAD, where later ones have 112."], "first_starts_that_became_something_else_on_PET-MAD": {"[CH3][CH]([CH3])[N]1[SiH]2[N]([CH]([CH3])[CH3])[C]12[CH3]*": 18, "SiN(C(CH3)(NCH(CH3)2))(CH(CH3)2)* + H*": 1, "[CH3][CH]([CH3])[N]1[Si]2[N]([CH]([CH3])[CH3])[C]12[CH3]* + H*": 1}, "formation_energy_eV": {"reaction": "8 CH4(g) + 2 NH3(g) + SiH4(g) → SiHN(C(CH3)(NCH(CH3)2))(CH(CH3)2)* + 12 H2(g)", "rev-vdW-DF2": 5.61, "r²SCAN+rVV10": 6.12, "optB88-vdW": 5.48, "RPBE": 9.05, "range": "3.57 eV, 54% of their mean size (0.64 eV without RPBE)", "signs": "agree"}, "in_rev-vdW-DF2": {"bonded": "N to 1 Cu; Si to 4 Cu; H to 1 Cu", "bonds_to_the_slab_Å": {"N6–Cu(s)": [2.1], "Si18–Cu(s)": [2.24, 2.25, 2.43, 2.65], "H19–Cu(s)": [1.81]}, "own_bonds_Å": {"C1–C5": 1.51, "C5–N6": 1.31, "N6–C7": 1.49, "C7–C9": 1.53, "C7–C13": 1.53, "C5–N17": 1.38, "N17–Si18": 1.77, "Si18–H19": 1.58, "N17–C20": 1.5, "C20–C22": 1.53, "C20–C26": 1.53}, "bader_charge_e": 0.17, "bader_charges_e": {"C1": 0.02, "C5": 1.01, "N6": -1.11, "C7": 0.32, "C9": 0.02, "C13": 0.02, "N17": -1.41, "Si18": 1.46, "C20": 0.34, "C22": 0.01, "C26": 0.02}, "work_function_eV": {"clean": 5.04, "with_it": 3.65}, "d_band_centre_of_the_bonded_atoms_when_clean_eV": -2.45, "largest_move_of_a_slab_atom_Å": 0.55, "wavenumbers_cm-1": "32 36 55 57 76 100 124 127 146 166 182 193 211 218 233 237 245 298 311 316 375 408 422 452 466 495 502 564 576 698 763 857 865 896 899 916 923 925 931 995 1008 1041 1104 1115 1119 1134 1160 1161 1273 1296 1301 1313 1343 1349 1352 1361 1369 1371 1418 1425 1426 1430 1437 1443 1444 1449 1454 1461 1533 1648 2700 2933 2937 2940 2943 2954 2996 3000 3000 3009 3009 3012 3014 3015 3016 3029 3137", "poses_and_their_eV_above_it_on_the_structures_mesh": [["N to 1 Cu; Si to 4 Cu; H to 1 Cu", 0.0], ["N to 1 Cu (×2); Si to 3 Cu", 0.1]], "structure_Å": "C1 0.00 0.00 5.03; H2 -0.45 -0.98 5.20; H3 1.04 -0.04 5.39; H4 -0.55 0.74 5.63; C5 -0.03 0.37 3.56; N6 -0.26 -0.49 2.60; C7 -0.66 -1.89 2.89; H8 -0.79 -2.33 1.87; C9 0.44 -2.75 3.51; H10 0.18 -3.81 3.38; H11 1.40 -2.58 2.99; H12 0.59 -2.58 4.59; C13 -2.05 -2.03 3.52; H14 -2.77 -1.40 2.98; H15 -2.09 -1.76 4.59; H16 -2.38 -3.08 3.43; N17 0.21 1.70 3.26; Si18 -0.09 2.28 1.61; H19 -0.10 3.84 1.88; C20 0.73 2.64 4.29; H21 1.03 2.03 5.15; C22 2.00 3.35 3.81; H23 2.74 2.63 3.44; H24 2.44 3.91 4.65; H25 1.80 4.07 3.01; C26 -0.35 3.62 4.76; H27 0.04 4.24 5.58; H28 -0.67 4.28 3.94; H29 -1.24 3.08 5.12; Cu(s) -0.12 -0.15 0.54; Cu(s) -1.55 1.91 -0.05; Cu(s) 1.31 1.92 -0.11; Cu(s) -0.10 4.18 0.10"}, "run_times": ["a search for a fragment's poses with the learned potential PET-MAD (129 atoms): 1,172 s on 16 vCPUs (Intel Xeon).", "relaxations with a learned potential, and not DFT (129 atoms): 46 s on one shared H100.", "rev-vdW-DF2 relaxation of a slab, 5 runs (100 to 129 atoms): 52 to 854 s each on 16 vCPUs (AMD EPYC, Intel Xeon).", "rev-vdW-DF2 single point on a slab, with a search for lower electronic states, 4 runs (100 to 129 atoms): 39 to 1,287 s each on 16 vCPUs (AMD EPYC, Intel Xeon).", "r²SCAN+rVV10 single point on a slab, with a search for lower electronic states, 2 runs (100 to 129 atoms): 264 to 1,117 s each on 16 vCPUs (AMD EPYC, Intel Xeon).", "optB88-vdW single point on a slab, with a search for lower electronic states, 2 runs (100 to 129 atoms): 194 to 209 s each on 16 vCPUs (Intel Xeon).", "RPBE single point on a slab, with a search for lower electronic states, 2 runs (100 to 129 atoms): 118 to 148 s each on 16 vCPUs (Intel Xeon).", "rev-vdW-DF2 force constants of an adsorbate by finite differences in the DFT code, 5 runs (129 atoms): 1,476 to 3,734 s each on 16 vCPUs (AMD EPYC, Intel Xeon)."]}